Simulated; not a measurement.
{"formula": "Mn3Co4Al", "space_group": "I4/mmm", "property": "plasma frequency and Fermi velocity", "method": {"name": "r²SCAN", "program": "The DFT code and BoltzTraP2 26.3.1", "known_error": "In our tests on 28 metals, its plasma frequencies missed the measured ones by 13% in the median and were mostly too high, most of all in the magnets Fe and FeSn, at 1.7 and 2.6 times the measured."}, "notes": ["BoltzTraP2 interpolated the bands from 10125 irreducible k-points. The sums over the Fermi surface are at 300 K, without spin–orbit coupling. The plasma frequency is Drude's, unscreened. All electrons are taken to have one mean free path λ, which isn't calculated. Correlations that make electrons heavier are left out.", "These are the figures of the magnetic order that is given, and can change much with that order.", "The remaining notes are on the crystal's structure and ground state.", "r²SCAN puts the magnetic metals Cr, Fe and Co too low in energy beside many of their compounds, so one that has been made can seem unstable, most of all where that element is among its competing phases.", "r²SCAN can give a metal moments that are too large, or that the real one lacks, and can choose the wrong order.", "r²SCAN's large moments on Mn made several metals' volumes over 5% too large in our tests."], "structure": {"cell": {"a": 4, "c": 11.385}, "sites": [["Mn", "2a", 0, 0, 0], ["Mn", "4e", 0, 0, 0.2507], ["Co", "8g", 0, 0.5, 0.1279], ["Al", "2b", 0, 0, 0.5]], "relaxed_in": "r²SCAN", "starting_structure": "a calculated one from the Alexandria database"}, "values": {"plasma_frequency_eV": 2.34, "rms_fermi_velocity_1e5_m_per_s": 2.27, "resistivity_times_mean_free_path_1e-16_ohm_m2": 23.7, "lowest_plasma_frequency_eV": 2.13, "highest_plasma_frequency_eV": 2.44, "resistivity_times_mean_free_path_along_best_axis_1e-16_ohm_m2": 21.2, "resistivity_times_mean_free_path_along_worst_axis_1e-16_ohm_m2": 30.7, "spin_polarisation_of_current_percent": 98}, "ground_state": {"method": "r²SCAN", "program": "dft", "energy_above_hull_meV_per_atom": 45, "magnetic_order": "ferromagnetic"}, "notes_on_the_results": {"notes": ["The plasma frequency is 2.44 eV in the ab plane and 2.13 along c, with a root mean square of 2.34.", "The resistivity times λ is 21.2 × 10⁻¹⁶ Ω m² in the ab plane and 30.7 along c, with a harmonic mean of 23.7.", "The mean plasma frequency is 2.33 eV for the majority spin and 0.23 eV for the minority spin, which add in squares. In these sums the two spins have 0.44 and 0.03 states per eV and atom, with root-mean-square velocities of 2.32 and 0.94 × 10⁵ m/s. With one relaxation time, the current's spin polarisation is 98%, in favour of the majority spin."]}, "run_times": {"this_property": ["r²SCAN single point with band energies, 39 runs (8 atoms, 864 k-points, spin-polarised): from 10 s (bands at 87 k-points) to 25 s (bands at 506 k-points) on 16 vCPUs (AMD EPYC), summing to 11 min.", "BoltzTraP2, band interpolation and Boltzmann transport, 4 runs (8 atoms): from 8 s (14 bands, 87 irreducible k-points) to 19 s (15 bands, 1,237 irreducible k-points) on 4 vCPUs (AMD EPYC), summing to 47 s.", "BoltzTraP2, band interpolation and Boltzmann transport, 2 runs (8 atoms, 15 bands): 71 s (3,434 irreducible k-points) and 8.6 min (10,125 irreducible k-points) on 32 vCPUs (AMD EPYC).", "Together these used 8.1 vCPU-hours."]}}